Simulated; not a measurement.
{"formula": "K2NpSnS4", "space_group": "P2/m", "property": "magnetic ground state among collinear orders", "method": {"name": "r²SCAN+rVV10", "program": "dft", "known_error": "On compounds of Ce, Yb and the actinides in our tests, it told rightly whether a magnet has a net moment or is an antiferromagnet in 29 of 41, and gave moments to 30 of 43 that have no magnetic order."}, "notes": ["The moments are spins alone, and a site's is that within a sphere whose radius is about 0.4 of its atom's shortest bond.", "A label such as S1 counts that element's sites, in the structure's order.", "The values with spin–orbit coupling rest on a further run, with no atom moved and the spins started along c. All the others leave it out. A small change in an actinide's spin doesn't show that the coupling matters little.", "A partly filled 5f shell has several states in r²SCAN, and a calculation can end in one that is up to 0.1 eV per atom above the lowest, with another gap and another ranking of the magnetic orders.", "The moments on neptunium are the spins alone, without the orbital moment, which opposes the spin and is usually as large or larger. The real moments on neptunium, and their order, may be quite different, or they may vanish.", "r²SCAN puts the filled 5f levels of neptunium too high and the empty ones too low, so the real gap may be much wider than r²SCAN's."], "caution": "Some of these results are doubtful; see the notes after them.", "values": {"magnetic_order": "antiferromagnetic", "kind_of_order_is_decided_in_this_method": true, "net_moment_μB_per_formula_unit": 0.0, "site_moments_μB": {"Np": [3.0, -3.0], "S1": [0.05, -0.05], "S2": [0.05, -0.05]}, "with_spin_orbit": {"sizes_of_spin_moments_μB": {"Np": 2.83}}, "without_it_on_the_same_k_points": {"sizes_of_spin_moments_μB": {"Np": 3.0}}, "list_of_orders": [{"order": "the ground state's order (spins opposed in none of the Np–Np pairs at 4.11 Å, all at 7.26 Å and all at 7.49 Å)", "energy_meV_per_magnetic_atom": -3.5}, {"order": "spins opposed in none of the Np–Np pairs at 4.11 Å, all at 7.26 Å and none at 7.49 Å", "energy_meV_per_magnetic_atom": -3.2}, {"order": "spins opposed in none of the Np–Np pairs at 4.11 Å, none at 7.26 Å and all at 7.49 Å", "energy_meV_per_magnetic_atom": -0.1}, {"order": "parallel spins", "energy_meV_per_magnetic_atom": 0}, {"order": "spins opposed in all of the Np–Np pairs at 4.11 Å, all at 7.26 Å and none at 7.49 Å", "energy_meV_per_magnetic_atom": 9.3}]}, "structure": {"cell": {"a": 7.258, "b": 4.107, "c": 7.493, "beta": 107.78}, "sites": [["K", "1a", 0, 0, 0], ["K", "1e", 0.5, 0.5, 0], ["Np", "1f", 0, 0.5, 0.5], ["Sn", "1g", 0.5, 0, 0.5], ["S", "2m", 0.2217, 0, 0.7033], ["S", "2n", 0.2433, 0.5, 0.2955]], "relaxed_in": "r²SCAN+rVV10", "starting_structure": "a calculated one from the Alexandria database"}, "ground_state": {"method": "r²SCAN+rVV10", "program": "dft", "energy_above_hull_meV_per_atom": 13}, "notes_on_the_results": {"notes": ["By their coarse meshes of k-points, the list's energies can be several meV off.", "Spins are parallel out to 4.11 Å, and opposed in all of the Np–Np pairs at 7.26 Å and in all at 7.49 Å. The spins form alternating (1 0 −1) layers, 6.0 Å apart.", "This is the lowest state found from nine collinear starts. The list's distances and energies, per Np, are from rougher runs with fewer k-points, on the structure relaxed from parallel spins. With the full k-points, and relaxed only where that promised a gain, this state lies 3.3 meV per Np below parallel spins. Relaxing this order promised next to no gain, so its structure is the one to which the parallel start relaxed. The list leaves out further states, from +9.6 up."]}}